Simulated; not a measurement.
{"formula": "ZrPd6Si4", "space_group": "P-6m2", "property": "optical response and colour of a metal", "method": {"name": "r²SCAN", "program": "dft", "known_error": "In our tests on 21 metals, its reflectance near 633 nm missed the measured one by 4 percentage points in the median, but by 19 to 28 in copper, TiN and AuAl₂, and in an earlier test by 38 in VN."}, "notes": ["The spectrum is that of independent particles, without local fields or spin–orbit coupling. The free electrons' damping isn't calculated, but taken as 0.1 eV. The transitions between bands are smeared by 0.1 eV, and their lifetimes, which would smooth peaks and dips, are left out.", "A reflectance is a flat surface's at normal incidence, and the colour is that of its mirror reflection in daylight. They and ε are means over polarisations. The film is free-standing and has that mean ε, and the sunlight is AM1.5G. The sphere is far smaller than the wavelength, and a value for a range is a mean over photon energy.", "The lowest plasmon is taken as the first energy at which ε₁ rises through zero with an ε₂ under 2, or under 5 if that zero is sharp. The strongest peak of energy loss can lie far higher. Over 8 eV ε₁ often grazes zero, so the plasmon can be many eV wide, and another zero could have counted. Its energy hasn't been tested against measurement."], "values": {"unscreened_plasma_energy_of_free_electrons_eV": 2.93, "least_unscreened_plasma_energy_over_polarisations_eV": 2.62, "polarisation_of_plasmon_and_onset": "along c", "lowest_plasmon_eV": 18.2, "interband_onset_eV": null, "reflectance_percent": {"450 nm": 47, "550 nm": 48, "633 nm": 49, "650 nm": 50}, "permittivity_at_633_nm": {"ε1": 3.7, "ε2": 18}, "interband_ε2": {"0.5 eV": 38, "0.75 eV": 45, "1 eV": 28, "1.25 eV": 24, "1.5 eV": 23, "2 eV": 17, "3 eV": 15, "5 eV": 8.4}, "colour_CIELAB": {"L*": 75, "a*": 0, "b*": 1, "C*": 1}, "sunlight_absorbed_by_an_opaque_piece_percent": 48, "daylight_through_a_10_nm_film_percent": 25, "width_of_hyperbolic_range_eV": 0.0, "absorption_of_a_small_sphere_in_water_um2_per_um3": {"400 to 700 nm": 13, "700 to 1350 nm": 5.3}, "mean_interband_ε2_from_800_to_2500_nm": 31}, "structure": {"cell": {"a": 7.123, "c": 3.735}, "sites": [["Zr", "1a", 0, 0, 0], ["Pd", "3j", 0.5345, 0.4655, 0], ["Pd", "3k", 0.1955, 0.8045, 0.5], ["Si", "1c", "1/3", "2/3", 0], ["Si", "3k", 0.8127, 0.1873, 0.5]], "relaxed_in": "r²SCAN", "starting_structure": "a calculated one from the Alexandria database"}, "ground_state": {"method": "r²SCAN", "program": "dft", "energy_above_hull_meV_per_atom": 33, "magnetic_order": "none"}, "notes_on_the_results": {"notes": ["The free electrons' plasma energy is 2.93 eV (2.6 across c and 3.5 along c). The plasmon is given for light polarised along c, where the crystal conducts best. That polarisation's ε₁ first rises through zero at 0.55 eV, but with an ε₂ of 27 that is too damped to count as a plasmon. The lowest zero that is sharp, or has little loss, is the plasmon at 18.20 eV.", "For light polarised along c, the ε₂ of the transitions between bands is already over 1 at 0.3 eV, the lowest energy that is looked at, so no onset is given. A clear window, in which it stays under 1 just above the plasmon, is looked for only where the plasmon lies under 5 eV.", "At 633 nm, depending on the polarisation, it reflects 47% across c and 52% along c, a contrast of 5 points.", "The absorption of a small sphere of it in water has no strong, clear peak between 0.5 and 5 eV, but rises to 54 μm² per μm³ by 5 eV. The sphere's plasmon needs ε₁ near −3.5 and a small ε₂.", "From 6.03 eV to 6.82 eV, ε₁ is negative for one polarisation and positive for another, and that is the widest of several such stretches. But to count as hyperbolic it has to be larger in size than ε₂ in both, and no such range is 0.05 eV wide. Within that stretch it comes nearest at 6.40 eV, where ε is −0.78 + 6.5i across c and 1.5 + 7.0i along c."]}, "run_times": {"this_property": ["r²SCAN single point with independent-particle optics (11 atoms, 432 k-points, 156 bands, k·p interpolation between the k-points): 98 s on 4 vCPUs (AMD EPYC)."]}}